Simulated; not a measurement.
{"fragment": "CH3OH", "formula": "CH4O", "face": "CoAl(110)", "about": "Part of a network of reactions for the thermal atomic layer deposition of CoAl on itself. The slab was cut from the crystal at rev-vdW-DF2's lattice (a = 2.839 Å), and is 6.2 Å thick, with its lowest 50% of atoms held and Al and Co outermost. It's the face that NiAl and RhAl have lowest in rev-vdW-DF2, and its surface energy is 5% above that of CoAl's own lowest, (210), at the middle of the film's range of chemical potentials. In rev-vdW-DF2's tests of this slab with Cl, CO and an adatom, a finer k-mesh than the energies' moved an energy of adsorption by up to 0.02 eV (0.8%), a wider cell (where the site was the same) by 0.006 eV (0.3%), and more held layers by 0.04 eV (1.9%), where the percentages are of those energies' mean size. The clean slab has no moment in rev-vdW-DF2, but r²SCAN+rVV10 has a magnetic state that is 41 meV an atom lower, which isn't used.", "method": "Plane-wave PAW DFT. rev-vdW-DF2 made the structures and vibrations, from starts that learned potentials proposed, and r²SCAN+rVV10, optB88-vdW and RPBE are single points on those structures. optB88-vdW is close kin to rev-vdW-DF2, so their agreement shows little, and RPBE has no dispersion, so it binds large fragments too weakly. A star marks what is adsorbed. Each fragment is alone in its cell on a clean face, where a film that grows is crowded and rough. Energies are electronic, with no zero-point energy unless they say so. The slab is Al32Co32, with its lowest 32 atoms held, in a cell of 0.91 nm² by 22.5 Å, with a dipole correction. Its k-mesh is 2×2 shifted for structures and 3×3 shifted for energies, which are extrapolated from a Gaussian smearing of 0.2 eV. Each energy had a search for lower electronic states. rev-vdW-DF2's also tested for a magnet, and the other methods have spin only where it found one. Free molecules and solids were relaxed in rev-vdW-DF2 too, in cells and meshes of their own, and each method has one cutoff for them and the slab. Atoms count as bonded within 1.22 times the sum of their covalent radii plus 0.1 Å, and hollows of different stacking aren't told apart. Wavenumbers are with the slab held still, so by the reduced mass the stretch of a bond to one of its atoms is too low, by up to about half where that atom is much the lighter.", "search": "The learned potential PET-MAD relaxed 40 starts, which were made by docking it at random sites. It then tried 16 changes to the lowest. Another learned potential relaxed 96 more starts. DFT relaxed 5 of the proposed structures.", "known_errors": ["Against 9 binding energies of H, O and small molecules on Ru, Rh and Ir, derived from measurements, the mean absolute error was 0.33 eV (29% of the mean size) in rev-vdW-DF2, 0.49 (43%) in r²SCAN+rVV10, 0.33 (29%) in optB88-vdW and 0.29 (25%) in RPBE. In rev-vdW-DF2, all of them were too strong. RPBE's error is mostly that of NH₃ and two alkanes, which it binds too weakly or not at all. In rev-vdW-DF2, 7 differences between them of over 0.2 eV (0.61 on average) were 25% off, and 100% had the right sign. So rev-vdW-DF2 missed our pass mark (0.2 eV and 25%, with differences under 50% off and 85% right in sign). Trends between faces are barely tested. No measured case had a halogen, a precursor or a large ligand, or was on Mo or a compound.", "A random 75 early fragments were searched again, about three times as hard and from another seed. In rev-vdW-DF2 that found a state over 0.1 eV lower (3% of a mean formation energy) in 6 of them, by at most 0.8 eV. The larger ones among them had had about 50 to 65 starts on PET-MAD, where later ones have 112."], "adsorption_energy_eV": {"reaction": "CH3OH(g) → CH3OH*", "rev-vdW-DF2": -0.62, "r²SCAN+rVV10": -0.65, "optB88-vdW": -0.66, "RPBE": -0.12, "range": "0.54 eV, 105% of their mean size (0.04 eV without RPBE)", "signs": "agree"}, "formation_energy_eV": {"reaction": "CH4(g) + H2O(g) → CH3OH* + H2(g)", "rev-vdW-DF2": 0.56, "r²SCAN+rVV10": 0.63, "optB88-vdW": 0.49, "RPBE": 1.17, "range": "0.68 eV, 95% of their mean size (0.14 eV without RPBE)", "signs": "agree"}, "desorption": {"about": "Whole, by detailed balance with an ideal gas, assuming that every collision sticks with no barrier, on 15 sites a nm². It may react sooner. The adsorbate's atoms vibrate harmonically on a rigid slab, with imaginary modes and those under 50 cm⁻¹ raised to that, which understates the entropy of what is loosely bound.", "°C": [200, 300, 400], "rev-vdW-DF2_zero_point_change_on_adsorbing_eV": 0.04, "free_energy_of_adsorption_at_10_Pa_eV": {"rev-vdW-DF2": [0.54, 0.76, 0.98], "r²SCAN+rVV10": [0.5, 0.73, 0.95], "optB88-vdW": [0.49, 0.72, 0.94]}, "log10_rate_constant_per_s": {"rev-vdW-DF2": [9.9, 10.8, 11.4], "r²SCAN+rVV10": [9.5, 10.5, 11.2], "optB88-vdW": [9.4, 10.5, 11.1], "range": [0.5, 0.3, 0.3]}, "unbound_at_this_structure_or_too_weakly_bound_for_a_rate_in": ["RPBE"]}, "in_rev-vdW-DF2": {"bonded": "O to 1 Al", "bonds_to_the_slab_Å": {"O5–Al(s)": [2.06]}, "own_bonds_Å": {"C1–H2": 1.1, "C1–H3": 1.1, "C1–H4": 1.09, "C1–O5": 1.46, "O5–H6": 0.98}, "bader_charge_e": -0.11, "bader_charges_e": {"C1": 0.43, "H2": 0.03, "H3": 0.03, "H4": 0.05, "O5": -1.2, "H6": 0.56}, "work_function_eV": {"clean": 5.0, "with_it": 4.08}, "largest_move_of_a_slab_atom_Å": 0.19, "wavenumbers_cm-1": "41 60 84 134 163 246 480 937 1037 1127 1284 1409 1435 1442 2945 3028 3061 3474", "poses_and_their_eV_above_it_on_the_structures_mesh": [["O to 1 Al", 0.0], ["O to 1 Co", 0.05]], "structure_Å": "C1 0.00 0.00 3.19; H2 -0.74 -0.79 3.02; H3 0.41 -0.05 4.21; H4 -0.46 0.98 3.00; O5 1.09 -0.11 2.23; H6 1.58 -0.96 2.34; Al(s) 0.88 0.06 0.19"}, "run_times": ["a search for a fragment's poses with the learned potential PET-MAD (70 atoms): 246 s on 16 vCPUs (AMD EPYC).", "relaxations with a learned potential, and not DFT (70 atoms): 13 s on one shared H100.", "rev-vdW-DF2 relaxation of a slab, 6 runs (64 to 70 atoms): 17 to 130 s each on 16 vCPUs (AMD EPYC).", "rev-vdW-DF2 single point on a slab, with a search for lower electronic states, 4 runs (64 to 70 atoms): 11 to 413 s each on 16 vCPUs (AMD EPYC).", "r²SCAN+rVV10 single point on a slab, with a search for lower electronic states, 2 runs (64 to 70 atoms): 62 to 142 s each on 16 vCPUs (AMD EPYC).", "optB88-vdW single point on a slab, with a search for lower electronic states, 2 runs (64 to 70 atoms): 23 to 37 s each on 16 vCPUs (AMD EPYC).", "RPBE single point on a slab, with a search for lower electronic states, 2 runs (64 to 70 atoms): 15 to 36 s each on 16 vCPUs (AMD EPYC).", "rev-vdW-DF2 force constants of an adsorbate by finite differences in the DFT code (70 atoms): 475 s on 16 vCPUs (AMD EPYC)."]}